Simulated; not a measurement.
{"material": "Sn(100) on SrO(001) (rock salt structure)", "family": "metal films on oxides and halides", "design": {"metal": "Sn(100)", "substrate": "SrO(001)"}, "interface": "Sn(100) on SrO(001) (rock salt structure)", "metal_structure": "β-tin", "model": "A clean film on a clean face, at 0 K. It is strained to a common cell with at least six of its atoms to a layer, and never to a smaller one or a multiple of that, even where the two lattices match, so it usually meets the face at many different sites. The work of adhesion is the work to part them, or twice the metal's surface energy if that is less. The contact angle follows from it by the Young–Dupré equation.", "method": "r²SCAN+rVV10 with PAW at 450 eV, in the DFT code. The learned potential PET-MAD searched for the face's reconstruction and the film's placing, and DFT relaxed the lowest that it found, with the ceramic's lower half held and the film's outer layers rigid. There is no dipole correction. Each material's crystal and surface energy, and an insulator's band edges, were calculated once beforehand, and aren't among this design's timed runs.", "check_against_measurements": {"summary": "The work of adhesion was compared with published wetting, mostly read at second hand (Harding 1970, Ogino 1973, Li 1992, Gladkikh 2015, and others). Nearly all is of liquid drops, whose works were divided by 0.78, the median ratio of the liquids' measured tensions to the calculated surface energies. On 46 pairs, changes were 0.73 J/m² off, against 0.84 for predicting none, but changes of substrate alone were no better than predicting none, and Fe, Co and Ni on silica came out about 1 J/m² too low. So the least change is supported only for a change of metal. A single contact angle, fitted to all pairs, does better, at 0.60. Pairs that reacted in the laboratory were left out, though some are allowed here, such as Ti on MgO. The angle was not scored, and the height and the barrier are unchecked. Three pairs that were found later, on Y₂O₃ and BaTiO₃, were missed by 0.4 to 0.6 J/m², and leave those figures nearly as they are. Only 16 of the listed crystals were compared, so the rest are unchecked, as are films of Sb, Bi and compounds.", "properties": {"work of adhesion": {"bar": "missed, with an error in a change of 0.73 J/m² where at most 0.45 was allowed, and 73% of signs right where 80% were needed", "least_change_taken_as_resolved": "0.8 J/m²"}}, "failed": {"a work of adhesion's change between two substrates": "an error in a change of 0.68 J/m², against a bar of 0.45 and 0.60 for predicting no change"}}, "known_limit": "The work to part is the strained film's, while the metal's surface energy is the unstrained one. The contact angle, the cap on the work of adhesion and any interface energy therefore mix the two, and may be biased where the strain changes the film's area by over 5%, as it does in this cell. The size of that bias wasn't calculated.", "caution": "Some of these results are doubtful; see the notes after them.", "work_of_adhesion_J_per_m2": 0.67, "work_to_part_J_per_m2": 0.67, "work_to_part_before_sides_relax_J_per_m2": 1.03, "work_to_part_by_PET_MAD_J_per_m2": 0.39, "given_back_as_sides_relax_J_per_m2": {"film": 0.16, "ceramic": 0.2}, "contact_angle_degrees": 82, "metal_surface_energy_J_per_m2": 0.59, "ceramic_surface_energy_mean_of_both_faces_J_per_m2": 0.76, "first_layer_above_highest_ceramic_atom_angstrom": 2.96, "first_layer_to_nearest_ceramic_atom": {"Sn–O": {"least_angstrom": 2.2, "mean_angstrom": 3.55, "film_atoms": 14, "film_atoms_near_the_least": 4, "near_means_within_angstrom": 0.35}, "Sn–Sr": {"least_angstrom": 3.34, "mean_angstrom": 3.62, "film_atoms": 14, "film_atoms_near_the_least": 9, "near_means_within_angstrom": 0.35}}, "in_the_top_angstrom_of_a_cell_of_the_bare_face": "1 Sr and 1 O", "area_angstrom2": 118.9, "film_principal_strains": [-0.019, -0.0646], "angle_as_laid_between_film_shortest_in_plane_bond_and_face_shortest_repeat_degrees": 18.4, "k_mesh": [3, 3, 1], "electron_barrier_with_HSE06_edges_eV": 1.91, "ceramic_HSE06_gap_on_its_mesh_eV": 4.79, "barrier_range_over_the_middle_atoms_eV": 0.58, "barrier_definition": "The bulk's HSE06 conduction edge, lined up on the electrostatic potential at the slab's middle atoms, less the slab's r²SCAN+rVV10 Fermi level. The range is the span of those atoms' line-ups. That span is between single sites of a thin, relaxed slab, and isn't the mean's error. In 173 test designs the innermost atoms alone moved the mean by at most about 0.25 eV.", "bulk_HSE06_and_r2SCAN_edges_seconds_on_16_CPUs": 6, "structure_relaxed_by_PET_MAD": {"cell_angstrom": [[-10.904, 0.0, 0.0], [-3.635, -10.904, 0.0], [0.0, 0.0, 31.21]], "elements": ["O", "O", "O", "O", "O", "O", "O", "O", "O", "Sr", "Sr", "Sr", "Sr", "Sr", "Sr", "Sr", "Sr", "Sr", "O", "O", "O", "O", "O", "O", "O", "O", "O", "Sr", "Sr", "Sr", "Sr", "Sr", "Sr", "Sr", "Sr", "Sr", "O", "O", "O", "O", "O", "O", "O", "O", "O", "Sr", "Sr", "Sr", "Sr", "Sr", "Sr", "Sr", "Sr", "Sr", "O", "O", "O", "O", "O", "O", "O", "O", "O", "Sr", "Sr", "Sr", "Sr", "Sr", "Sr", "Sr", "Sr", "Sr", "Sn", "Sn", "Sn", "Sn", "Sn", "Sn", "Sn", "Sn", "Sn", "Sn", "Sn", "Sn", "Sn", "Sn", "Sn", "Sn", "Sn", "Sn", "Sn", "Sn", "Sn", "Sn", "Sn", "Sn", "Sn", "Sn", "Sn", "Sn", "Sn", "Sn", "Sn", "Sn", "Sn", "Sn", "Sn", "Sn", "Sn", "Sn", "Sn", "Sn", "Sn", "Sn", "Sn", "Sn", "Sn", "Sn", "Sn", "Sn", "Sn", "Sn", "Sn", "Sn", "Sn", "Sn", "Sn", "Sn"], "positions_angstrom": [[-9.087, -5.453, 5.555], [-9.087, -1.818, 5.555], [-5.452, -5.453, 5.555], [-5.452, -1.818, 5.555], [-9.087, -9.088, 5.555], [-12.722, -5.453, 5.555], [-1.817, -1.818, 5.555], [-5.452, -9.088, 5.555], [-12.722, -9.088, 5.555], [-10.904, -7.27, 5.5], [-10.904, -3.635, 5.5], [-7.27, -7.27, 5.5], [-7.27, -3.635, 5.5], [-7.27, -0.001, 5.5], [-3.635, -7.27, 5.5], [-3.635, -3.635, 5.5], [-3.635, -0.001, 5.5], [-10.904, -0.001, 5.5], [-10.904, -7.269, 8.036], [-10.904, -3.635, 8.036], [-7.27, -7.269, 8.036], [-7.27, -3.635, 8.036], [-7.27, 0.0, 8.036], [-3.635, -7.269, 8.036], [-3.635, -3.635, 8.036], [-3.635, 0.0, 8.036], [-0.0, 0.0, 8.036], [-9.087, -5.452, 8.036], [-9.087, -1.817, 8.036], [-5.452, -5.452, 8.036], [-5.452, -1.817, 8.036], [-9.087, -9.087, 8.036], [-1.817, -5.452, 8.036], [-1.817, -1.817, 8.036], [-5.452, -9.087, 8.036], [-12.722, -9.087, 8.036], [-9.091, -5.455, 10.628], [-9.108, -1.808, 10.665], [-5.411, -5.453, 10.688], [-5.397, -1.835, 10.72], [-9.061, -9.117, 10.665], [-1.86, -5.458, 10.696], [-1.859, -1.81, 10.772], [-5.448, -9.124, 10.692], [-12.753, -9.097, 10.699], [-10.886, -7.268, 10.596], [-10.882, -3.646, 10.622], [-7.306, -7.253, 10.586], [-7.295, -3.636, 10.608], [-7.268, -0.018, 10.619], [-3.624, -7.28, 10.635], [-3.638, -3.647, 10.641], [-3.656, -0.02, 10.631], [0.016, -0.023, 10.658], [-10.9, -7.281, 13.026], [-10.903, -3.642, 13.047], [-7.281, -7.281, 13.009], [-7.277, -3.64, 13.031], [-7.263, -0.026, 13.039], [-3.645, -7.311, 13.269], [-3.638, -3.692, 13.51], [-3.655, -0.012, 13.445], [-10.908, -0.032, 13.297], [-9.086, -5.437, 13.335], [-9.039, -1.901, 13.307], [-5.614, -5.46, 13.211], [-5.599, -1.821, 13.302], [-9.134, -8.983, 13.246], [-12.569, -5.513, 13.231], [-1.734, -1.93, 13.32], [-5.559, -9.031, 13.146], [-12.548, -9.134, 13.248], [-18.153, -14.913, 15.677], [-14.613, -10.532, 15.491], [-15.244, -15.6, 16.576], [-12.139, -11.33, 16.777], [-12.718, -17.548, 16.71], [-20.32, -12.873, 16.878], [-20.913, -19.067, 16.667], [-18.293, -18.254, 15.457], [-16.223, -12.595, 16.968], [-15.822, -18.535, 17.004], [-12.58, -14.258, 16.783], [-13.465, -20.466, 16.655], [-20.994, -15.875, 16.606], [-18.225, -10.84, 15.626], [-20.533, -16.028, 19.518], [-17.397, -11.312, 19.678], [-18.04, -17.691, 19.836], [-14.87, -12.945, 19.908], [-15.361, -19.172, 19.894], [-12.275, -14.475, 19.709], [-9.127, -9.808, 19.51], [-18.204, -14.207, 19.849], [-18.846, -20.328, 18.606], [-15.676, -15.81, 19.499], [-12.683, -11.028, 19.675], [-12.982, -17.346, 19.662], [-9.962, -12.617, 19.821], [-21.256, -18.921, 19.876], [-17.62, -14.568, 22.776], [-14.505, -9.895, 22.776], [-15.024, -16.126, 22.776], [-11.909, -11.452, 22.776], [-12.428, -17.684, 22.776], [-20.217, -13.01, 22.776], [-20.736, -19.241, 22.776], [-18.529, -17.294, 22.776], [-15.414, -12.621, 22.776], [-15.933, -18.852, 22.776], [-12.817, -14.179, 22.776], [-13.337, -20.41, 22.776], [-21.125, -15.736, 22.776], [-18.01, -11.063, 22.776], [-20.476, -16.126, 25.71], [-17.361, -11.452, 25.71], [-17.88, -17.684, 25.71], [-14.764, -13.01, 25.71], [-15.284, -19.241, 25.71], [-12.168, -14.568, 25.71], [-9.053, -9.895, 25.71], [-18.27, -14.179, 25.71], [-18.789, -20.41, 25.71], [-15.673, -15.736, 25.71], [-12.558, -11.063, 25.71], [-13.077, -17.294, 25.71], [-9.962, -12.621, 25.71], [-21.385, -18.852, 25.71]]}, "structure_relaxed_by_DFT": {"cell_angstrom": [[-10.904, 0.0, 0.0], [-3.635, -10.904, 0.0], [0.0, 0.0, 31.21]], "elements": ["O", "O", "O", "O", "O", "O", "O", "O", "O", "Sr", "Sr", "Sr", "Sr", "Sr", "Sr", "Sr", "Sr", "Sr", "O", "O", "O", "O", "O", "O", "O", "O", "O", "Sr", "Sr", "Sr", "Sr", "Sr", "Sr", "Sr", "Sr", "Sr", "O", "O", "O", "O", "O", "O", "O", "O", "O", "Sr", "Sr", "Sr", "Sr", "Sr", "Sr", "Sr", "Sr", "Sr", "O", "O", "O", "O", "O", "O", "O", "O", "O", "Sr", "Sr", "Sr", "Sr", "Sr", "Sr", "Sr", "Sr", "Sr", "Sn", "Sn", "Sn", "Sn", "Sn", "Sn", "Sn", "Sn", "Sn", "Sn", "Sn", "Sn", "Sn", "Sn", "Sn", "Sn", "Sn", "Sn", "Sn", "Sn", "Sn", "Sn", "Sn", "Sn", "Sn", "Sn", "Sn", "Sn", "Sn", "Sn", "Sn", "Sn", "Sn", "Sn", "Sn", "Sn", "Sn", "Sn", "Sn", "Sn", "Sn", "Sn", "Sn", "Sn", "Sn", "Sn", "Sn", "Sn", "Sn", "Sn", "Sn", "Sn", "Sn", "Sn", "Sn", "Sn"], "positions_angstrom": [[-9.087, -5.453, 5.555], [-9.087, -1.818, 5.555], [-5.452, -5.453, 5.555], [-5.452, -1.818, 5.555], [-9.087, -9.088, 5.555], [-12.722, -5.453, 5.555], [-1.817, -1.818, 5.555], [-5.452, -9.088, 5.555], [-12.722, -9.088, 5.555], [-10.904, -7.27, 5.5], [-10.904, -3.635, 5.5], [-7.27, -7.27, 5.5], [-7.27, -3.635, 5.5], [-7.27, -0.001, 5.5], [-3.635, -7.27, 5.5], [-3.635, -3.635, 5.5], [-3.635, -0.001, 5.5], [-10.904, -0.001, 5.5], [-10.904, -7.269, 8.036], [-10.904, -3.635, 8.036], [-7.27, -7.269, 8.036], [-7.27, -3.635, 8.036], [-7.27, 0.0, 8.036], [-3.635, -7.269, 8.036], [-3.635, -3.635, 8.036], [-3.635, 0.0, 8.036], [0.0, 0.0, 8.036], [-9.087, -5.452, 8.036], [-9.087, -1.817, 8.036], [-5.452, -5.452, 8.036], [-5.452, -1.817, 8.036], [-9.087, -9.087, 8.036], [-1.817, -5.452, 8.036], [-1.817, -1.817, 8.036], [-5.452, -9.087, 8.036], [-12.722, -9.087, 8.036], [-9.097, -5.453, 10.617], [-9.11, -1.807, 10.646], [-5.424, -5.448, 10.668], [-5.412, -1.833, 10.7], [-9.073, -9.108, 10.638], [-1.859, -5.453, 10.67], [-1.859, -1.812, 10.745], [-5.452, -9.115, 10.671], [-12.754, -9.095, 10.678], [-10.896, -7.268, 10.585], [-10.888, -3.64, 10.608], [-7.306, -7.252, 10.575], [-7.299, -3.631, 10.602], [-7.276, -0.014, 10.606], [-3.629, -7.278, 10.634], [-3.645, -3.644, 10.65], [-3.659, -0.016, 10.646], [0.01, -0.017, 10.659], [-10.912, -7.278, 13.005], [-10.905, -3.636, 13.02], [-7.293, -7.275, 12.988], [-7.292, -3.636, 13.02], [-7.273, -0.024, 13.014], [-3.644, -7.295, 13.231], [-3.651, -3.672, 13.454], [-3.666, -0.005, 13.352], [-10.912, -0.036, 13.275], [-9.099, -5.438, 13.298], [-9.058, -1.889, 13.291], [-5.621, -5.461, 13.195], [-5.606, -1.812, 13.286], [-9.144, -8.98, 13.21], [-12.587, -5.511, 13.206], [-1.741, -1.913, 13.295], [-5.554, -9.024, 13.138], [-12.572, -9.136, 13.242], [-18.172, -14.913, 15.628], [-14.659, -10.507, 15.53], [-15.213, -15.637, 16.454], [-12.118, -11.369, 16.712], [-12.738, -17.561, 16.739], [-20.279, -12.888, 16.933], [-20.917, -18.999, 16.702], [-18.291, -18.265, 15.456], [-16.258, -12.647, 17.038], [-15.823, -18.562, 17.06], [-12.599, -14.266, 16.867], [-13.478, -20.451, 16.554], [-21.027, -15.825, 16.538], [-18.202, -10.827, 15.568], [-20.499, -16.036, 19.44], [-17.355, -11.313, 19.569], [-18.016, -17.674, 19.787], [-14.843, -12.93, 19.868], [-15.327, -19.178, 19.891], [-12.261, -14.5, 19.769], [-9.085, -9.82, 19.4], [-18.224, -14.184, 19.805], [-18.778, -20.284, 18.581], [-15.705, -15.74, 19.385], [-12.688, -10.998, 19.579], [-13.0, -17.338, 19.681], [-9.996, -12.579, 19.839], [-21.237, -18.914, 19.816], [-17.607, -14.562, 22.718], [-14.492, -9.889, 22.718], [-15.011, -16.119, 22.718], [-11.896, -11.446, 22.718], [-12.415, -17.677, 22.718], [-20.204, -13.004, 22.718], [-20.723, -19.235, 22.718], [-18.516, -17.288, 22.718], [-15.401, -12.615, 22.718], [-15.92, -18.846, 22.718], [-12.804, -14.172, 22.718], [-13.324, -20.403, 22.718], [-21.112, -15.73, 22.718], [-17.997, -11.057, 22.718], [-20.463, -16.12, 25.652], [-17.348, -11.446, 25.652], [-17.867, -17.677, 25.652], [-14.752, -13.004, 25.652], [-15.271, -19.235, 25.652], [-12.155, -14.562, 25.652], [-9.04, -9.889, 25.652], [-18.256, -14.172, 25.652], [-18.776, -20.403, 25.652], [-15.66, -15.73, 25.652], [-12.545, -11.057, 25.652], [-13.064, -17.288, 25.652], [-9.948, -12.615, 25.652], [-21.372, -18.846, 25.652]]}, "notes_on_the_results": {"warnings": ["The first layer has been pulled out of shape. For 2 of its 14 Sn, the nearest atom of the film's other layers is 4.12 to 4.24 Å away, against 3.03 Å as it was laid. Parting the film just behind that layer wasn't calculated.", "The ceramic's top, from which the height is taken, is at its highest O, and 0.29 Å above the bare face's. Of the atoms in its outer 1 Å, 4 of 9 O have risen by 0.13 to 0.35 Å, 4 of 9 Sr have risen by 0.13 to 0.14 Å and 1 of 9 O has sunk by 0.11 Å. The rest have kept their heights within 0.1 Å.", "In every placing that PET-MAD tried, some atom left its layer, so this interface is not abrupt."]}, "run_times": ["search of a film's placings with PET-MAD (128 atoms): 92 s on 16 vCPUs (AMD EPYC).", "r²SCAN+rVV10 relaxation of a slab, 5 runs (56 to 128 atoms): 149 to 3,462 s each on 16 vCPUs (AMD EPYC, Intel Xeon).", "r²SCAN+rVV10 levels of a slab (128 atoms): 141 s on 16 vCPUs (AMD EPYC)."]}